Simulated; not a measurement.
{"material": "amorphous SiO₂/largely crystalline HfO₂ with an oxide layer of 50% Ga and 50% Zr", "family": "dipole layers between amorphous silica and largely crystalline hafnia", "design": {"dopant": "Zr", "codopant": "Ga", "share": 50}, "added_cations_1e14_per_cm2": {"Ga": 3.63, "Zr": 3.63}, "method": "Learned potentials made this structure. NEP89 quenched the two films, and PET-MAD relaxed them, and then, with every mass set to 25 u, melted the middle of the stack at 5000 K, held it at 3200 K for 4.5 ps, cooled it to 1400 K in 9 ps and then to 100 K, and relaxed it. r²SCAN at 500 eV (PAW, Γ point, dipole correction) then relaxed it for up to 12 steps, towards 0.12 eV/Å. Atoms tagged 0 stayed where the potentials put them, and those tagged 2 moved as one body. The undoped stacks' and crystalline oxides' values were calculated beforehand in the DFT code, with the same PAW files. A threshold shift is the vacuum step of a blank, which is the same stack with a layer of HfO₂, less this stack's.", "check_against_measurements": "This method missed its check: for six elements, differences between mean shifts were 0.32 V off, where 0.25 was allowed and predicting no change gives 0.44. That supports a large change's direction, and not its size. The other quantities are unchecked. No measured shift was compared for Ga. No measured shift was compared for Zr.", "limits": "There is no silicon channel, gate metal or fixed charge, and the layer was put at the interface by hand. The potentials have no explicit long-range electrostatics. PET-MAD's energies favour large dipoles more than r²SCAN's do, so it probably exaggerates differences between layers. The slab's free faces can set its gap. The melt's height is fixed by an assumed volume for each oxide, which the added thickness mostly repeats.", "note": "This is one small glass. Its step scatters from glass to glass by 0.6 to 1.2 V, depending on the layer, so only the mean of many is a prediction. A state's shares are as the DFT code divides it among the atoms, and another division would give other shares.", "zero_of_the_shifts": "The blank only adds HfO₂ to HfO₂, which should shift nothing, yet its vacuum step lies 0.26 ± 0.05 V from that of the stack with no layer, for an unknown cause. So the zero of these shifts is unsure by about that much, and those from the blank were mostly more negative than the measured ones.", "threshold_shift_of_all_cells_V": {"mean": 0.006, "standard_error": 0.062, "cells": 125, "mean_from_the_stack_with_no_layer": 0.278}, "r2SCAN": {"vacuum_step_hafnia_less_silica_eV": -2.451, "slab_gap_eV": 3.338, "highest_filled_state_shares": {"Si": 0.04, "O": 0.96, "Hf": 0.0, "Zr": 0.0, "Ga": 0.0}, "lowest_empty_state_shares": {"Si": 0.02, "O": 0.49, "Hf": 0.13, "Zr": 0.19, "Ga": 0.17}, "threshold_shift_V": 1.489, "largest_force_left_eV_per_angstrom": 0.103, "dopants": {"Ga": {"effective_coordination_number": 4.02, "oxygen_bond_angstrom": 1.872, "share_of_its_oxygens_on_Si": 0.31, "share_of_its_oxygens_on_Hf": 0.62}, "Zr": {"effective_coordination_number": 4.77, "oxygen_bond_angstrom": 2.058, "share_of_its_oxygens_on_Si": 0.35, "share_of_its_oxygens_on_Hf": 0.65}}, "Si_O_Si_bridges": 41, "oxygens_on_one_Si": 15, "O_O_bonds": 0}, "structure_from_the_learned_potentials": {"cell_angstrom": [10.5, 10.5, 29.0], "elements": "Si O Si O O Si Si O Si O O O O Si O Si O O O O Si O Si O O Si Si Si O O O O Si O O Si O O O Si O O O Si O Si O O O O O O O Si Si O O O O O O O Si Si Si O Si O O Si O O Hf Hf Hf Hf Hf O O O Hf Hf O Hf Hf O O O O O O Hf O O O O O O Hf Hf O Hf O O O O O O Hf O O O Hf O Hf O Hf Hf O O O O O Hf O Hf O O O O O Hf Hf O Hf Hf O O O O O O O O Zr O Ga O O Ga O O Zr O O O Zr O O O Zr O O O Ga Ga", "tags": "1111001010010000000001011110000101010010101000101011001100011111111100112221222221112211211212121111121211121212221211212212121212211221211121221111111111111111111111", "positions_angstrom": [[8.003, 5.266, 8.755], [4.629, 2.448, 15.239], [1.892, 1.173, 13.144], [6.473, 8.009, 20.028], [0.617, 8.298, 5.811], [5.634, 7.336, 8.491], [2.334, 4.987, 11.321], [6.863, 6.361, 8.941], [3.072, 2.83, 15.4], [8.092, 10.269, 7.887], [0.619, 5.64, 5.946], [4.961, 7.855, 9.916], [3.835, 1.949, 5.32], [0.667, 4.243, 6.777], [4.625, 6.351, 7.665], [8.202, 0.136, 6.293], [4.425, 3.103, 7.562], [7.179, 9.641, 5.481], [0.771, 4.534, 8.375], [8.822, 2.155, 8.521], [4.677, 1.736, 8.4], [8.498, 4.991, 10.313], [8.435, 2.931, 7.154], [1.244, 9.558, 10.69], [2.912, 3.481, 11.299], [0.033, 0.017, 11.338], [6.701, 1.218, 11.811], [1.352, 7.004, 6.407], [7.817, 1.752, 6.17], [5.42, 7.312, 5.319], [9.778, 3.491, 6.454], [9.715, 10.362, 9.914], [3.579, 0.453, 5.964], [7.796, 1.845, 12.857], [2.006, 3.444, 6.344], [4.295, 7.143, 11.239], [9.753, 10.49, 5.812], [1.272, 7.04, 8.04], [10.47, 4.274, 15.668], [5.799, 8.831, 5.885], [3.343, 7.928, 12.315], [2.869, 7.014, 5.858], [1.263, 7.453, 15.057], [7.788, 0.97, 8.936], [6.238, 1.427, 8.724], [0.658, 9.84, 6.308], [5.522, 6.541, 12.168], [2.009, 0.063, 5.754], [9.321, 5.951, 8.129], [0.725, 9.852, 7.918], [7.617, 0.846, 10.554], [1.554, 10.335, 14.025], [3.978, 0.544, 7.542], [3.627, 3.347, 6.166], [6.42, 6.639, 13.484], [9.714, 1.226, 14.801], [5.976, 8.555, 7.478], [4.214, 4.76, 5.567], [7.401, 4.099, 7.677], [6.218, 5.447, 14.65], [7.971, 6.327, 13.117], [3.838, 1.675, 9.77], [3.906, 2.188, 11.279], [0.294, 6.076, 8.92], [8.188, 1.634, 14.389], [3.455, 5.905, 10.605], [0.284, 9.17, 9.375], [1.004, 5.919, 17.776], [4.566, 9.791, 5.403], [4.319, 6.324, 6.063], [0.729, 1.348, 12.001], [10.242, 7.626, 9.734], [6.856, 4.4, 22.149], [9.443, 2.647, 23.248], [4.193, 9.65, 23.24], [3.47, 9.087, 16.793], [9.446, 9.647, 23.245], [8.296, 0.901, 23.673], [5.447, 6.148, 21.664], [2.725, 6.149, 21.86], [1.609, 4.4, 22.152], [6.397, 6.212, 19.186], [9.04, 6.349, 15.973], [2.579, 4.629, 18.326], [9.442, 6.146, 23.247], [5.487, 4.403, 23.624], [1.872, 9.93, 17.866], [1.637, 4.705, 20.028], [0.237, 7.902, 23.614], [1.225, 2.911, 18.174], [3.807, 7.32, 15.889], [1.61, 7.9, 22.144], [7.919, 3.042, 15.175], [8.295, 4.4, 23.676], [3.128, 4.352, 16.087], [0.236, 4.396, 23.621], [4.442, 5.556, 18.247], [3.843, 3.023, 18.585], [4.883, 5.832, 16.246], [8.224, 8.023, 17.075], [4.168, 0.859, 19.935], [6.858, 7.895, 22.145], [1.046, 7.796, 20.023], [2.722, 2.652, 21.864], [9.368, 0.621, 19.683], [7.027, 9.799, 17.813], [0.86, 5.488, 10.593], [0.198, 2.642, 21.666], [5.53, 2.539, 19.579], [7.977, 6.146, 21.854], [0.137, 7.475, 12.78], [5.444, 2.658, 21.664], [6.86, 0.9, 22.146], [2.722, 9.651, 21.852], [2.733, 1.27, 18.506], [5.486, 0.902, 23.612], [10.288, 2.483, 19.573], [5.43, 9.723, 19.456], [8.296, 7.893, 23.673], [8.428, 6.553, 18.842], [7.972, 2.652, 21.859], [3.046, 7.904, 23.671], [2.04, 2.538, 14.137], [4.193, 2.652, 23.25], [9.377, 1.945, 17.616], [1.607, 0.9, 22.146], [9.698, 4.543, 13.11], [3.046, 0.898, 23.671], [9.0, 8.944, 15.503], [0.195, 9.651, 21.66], [5.487, 7.9, 23.617], [8.531, 4.871, 14.635], [5.67, 1.14, 16.26], [3.046, 4.403, 23.681], [4.195, 6.15, 23.25], [10.315, 6.051, 19.546], [5.445, 9.646, 21.657], [6.733, 0.888, 20.004], [5.503, 2.335, 11.629], [9.505, 4.25, 19.688], [0.202, 6.145, 21.667], [2.299, 1.773, 16.404], [0.236, 0.895, 23.62], [7.969, 9.647, 21.863], [0.18, 2.386, 16.182], [6.503, 4.32, 19.934], [0.417, 6.114, 16.034], [6.03, 10.352, 12.365], [4.388, 0.338, 17.584], [1.945, 7.13, 13.236], [4.669, 10.007, 15.33], [4.275, 8.459, 18.436], [10.378, 9.095, 14.121], [6.562, 2.085, 17.813], [2.126, 5.365, 12.88], [6.321, 7.998, 14.32], [9.566, 5.916, 11.747], [6.461, 6.738, 17.196], [9.691, 8.73, 18.161], [7.101, 0.515, 14.969], [0.393, 9.585, 19.424], [1.379, 0.979, 19.99], [3.315, 1.133, 12.374], [9.597, 9.932, 12.529], [7.985, 0.81, 18.444], [5.873, 9.685, 13.979]]}, "structure_after_r2SCAN": {"cell_angstrom": [10.5, 10.5, 29.0], "elements": "Si O Si O O Si Si O Si O O O O Si O Si O O O O Si O Si O O Si Si Si O O O O Si O O Si O O O Si O O O Si O Si O O O O O O O Si Si O O O O O O O Si Si Si O Si O O Si O O Hf Hf Hf Hf Hf O O O Hf Hf O Hf Hf O O O O O O Hf O O O O O O Hf Hf O Hf O O O O O O Hf O O O Hf O Hf O Hf Hf O O O O O Hf O Hf O O O O O Hf Hf O Hf Hf O O O O O O O O Zr O Ga O O Ga O O Zr O O O Zr O O O Zr O O O Ga Ga", "tags": "1111001010010000000001011110000101010010101000101011001100011111111100112221222221112211211212121111121211121212221211212212121212211221211121221111111111111111111111", "positions_angstrom": [[8.007, 5.278, 8.72], [4.555, 2.663, 15.009], [1.837, 1.323, 13.038], [6.402, 8.121, 19.819], [0.617, 8.298, 5.811], [5.634, 7.336, 8.491], [2.32, 5.115, 11.278], [6.863, 6.361, 8.941], [2.996, 3.026, 15.199], [8.092, 10.269, 7.887], [0.619, 5.64, 5.946], [4.967, 7.947, 9.87], [3.835, 1.949, 5.32], [0.667, 4.243, 6.777], [4.625, 6.351, 7.665], [8.202, 0.136, 6.293], [4.425, 3.103, 7.562], [7.179, 9.641, 5.481], [0.771, 4.534, 8.375], [8.822, 2.155, 8.521], [4.677, 1.736, 8.4], [8.528, 5.031, 10.273], [8.435, 2.931, 7.154], [1.203, 9.576, 10.667], [2.918, 3.62, 11.242], [0.008, 0.081, 11.258], [6.673, 1.383, 11.73], [1.352, 7.004, 6.407], [7.817, 1.752, 6.17], [5.42, 7.312, 5.319], [9.778, 3.491, 6.454], [9.674, 10.374, 9.862], [3.579, 0.453, 5.964], [7.747, 2.041, 12.769], [2.006, 3.444, 6.344], [4.266, 7.276, 11.18], [9.753, 10.49, 5.812], [1.272, 7.04, 8.04], [10.428, 4.441, 15.542], [5.799, 8.831, 5.885], [3.345, 8.098, 12.254], [2.869, 7.014, 5.858], [1.263, 7.671, 14.99], [7.788, 0.97, 8.936], [6.238, 1.427, 8.724], [0.658, 9.84, 6.308], [5.482, 6.654, 12.099], [2.009, 0.063, 5.754], [9.315, 5.967, 8.082], [0.725, 9.852, 7.918], [7.646, 0.935, 10.551], [1.519, 10.509, 13.96], [3.978, 0.544, 7.542], [3.627, 3.347, 6.166], [6.416, 6.778, 13.375], [9.667, 1.381, 14.667], [5.976, 8.555, 7.478], [4.214, 4.76, 5.567], [7.401, 4.099, 7.677], [6.208, 5.577, 14.517], [7.959, 6.483, 12.988], [3.812, 1.712, 9.758], [3.894, 2.319, 11.226], [0.28, 6.07, 8.887], [8.141, 1.796, 14.29], [3.408, 6.056, 10.551], [0.247, 9.178, 9.351], [0.96, 6.061, 17.605], [4.566, 9.791, 5.403], [4.319, 6.324, 6.063], [0.712, 1.438, 11.856], [10.192, 7.639, 9.712], [6.794, 4.508, 21.934], [9.381, 2.755, 23.032], [4.131, 9.757, 23.025], [3.377, 9.231, 16.544], [9.383, 9.754, 23.03], [8.234, 1.008, 23.458], [5.385, 6.256, 21.449], [2.663, 6.257, 21.645], [1.547, 4.508, 21.936], [6.327, 6.316, 18.997], [9.02, 6.526, 15.8], [2.528, 4.769, 18.135], [9.38, 6.254, 23.032], [5.425, 4.511, 23.408], [1.782, 10.076, 17.636], [1.597, 4.808, 19.834], [0.174, 8.01, 23.398], [1.166, 3.04, 17.972], [3.804, 7.472, 15.654], [1.547, 8.008, 21.928], [7.877, 3.202, 15.074], [8.233, 4.508, 23.46], [3.033, 4.527, 15.911], [0.174, 4.503, 23.406], [4.387, 5.686, 18.055], [3.782, 3.156, 18.397], [4.837, 5.976, 16.06], [8.148, 8.155, 16.912], [4.118, 0.964, 19.706], [6.796, 8.003, 21.93], [1.033, 7.913, 19.828], [2.66, 2.76, 21.648], [9.317, 0.71, 19.449], [6.983, 9.9, 17.643], [0.851, 5.562, 10.555], [0.136, 2.75, 21.45], [5.467, 2.656, 19.369], [7.915, 6.254, 21.638], [0.124, 7.608, 12.734], [5.381, 2.766, 21.449], [6.797, 1.008, 21.93], [2.66, 9.758, 21.637], [2.683, 1.399, 18.299], [5.423, 1.009, 23.397], [10.237, 2.596, 19.357], [5.385, 9.824, 19.224], [8.234, 8.001, 23.458], [8.338, 6.618, 18.666], [7.91, 2.759, 21.644], [2.984, 8.011, 23.455], [1.903, 2.728, 13.986], [4.131, 2.759, 23.035], [9.318, 2.089, 17.426], [1.545, 1.007, 21.931], [9.69, 4.686, 13.018], [2.984, 1.006, 23.456], [8.96, 9.147, 15.42], [0.133, 9.759, 21.444], [5.425, 8.008, 23.401], [8.497, 5.017, 14.509], [5.554, 1.318, 16.032], [2.983, 4.511, 23.465], [4.132, 6.258, 23.034], [10.246, 6.189, 19.332], [5.383, 9.753, 21.442], [6.684, 1.009, 19.792], [5.492, 2.516, 11.538], [9.484, 4.372, 19.486], [0.14, 6.253, 21.451], [2.287, 1.94, 16.212], [0.174, 1.003, 23.404], [7.907, 9.755, 21.648], [0.159, 2.546, 16.005], [6.439, 4.421, 19.733], [0.39, 6.278, 15.866], [5.965, 10.531, 12.256], [4.308, 0.474, 17.349], [1.938, 7.303, 13.147], [4.599, 10.156, 15.118], [4.199, 8.609, 18.19], [10.355, 9.248, 14.061], [6.48, 2.199, 17.601], [2.147, 5.526, 12.838], [6.353, 8.141, 14.214], [9.548, 6.063, 11.652], [6.403, 6.87, 17.014], [9.658, 8.713, 18.04], [7.052, 0.673, 14.845], [0.351, 9.69, 19.213], [1.324, 1.104, 19.785], [3.303, 1.304, 12.359], [9.571, 10.058, 12.473], [7.925, 0.945, 18.223], [5.845, 9.802, 13.834]]}, "run_times": ["melt and quench of 2 cells with the learned potential PET-MAD, 64 runs (166 atoms): 2,154 to 4,766 s each on 4 vCPUs (AMD EPYC, Intel Xeon).", "r²SCAN relaxation, 128 runs (166 atoms): 99 to 749 s each on 16 vCPUs (AMD EPYC, Intel Xeon).", "HSE06 single point, 4 runs (166 atoms): 464 to 892 s each on 16 vCPUs (AMD EPYC, Intel Xeon)."]}